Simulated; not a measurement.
{"series": "Loss of Et from MEtCl3 as a radical, in the gas", "what_changes": "the central atom, M", "about": "These values are gathered from the members' own records, and the series may have further members that aren't given here. A pair of members is compared in the methods that have both. The methods disagree on it if two put it in opposite orders, each by more than any stated margin, and it's otherwise too close to tell if one is within that margin. Signs are counted likewise. A percentage is null where the mean size is within the margin. Agreement between methods doesn't show that they're right.", "quantities": [{"quantity": "the reaction's enthalpy at 298 K, in kJ/mol", "methods_and_checks": [{"for": ["TiEtCl3", "ZrEtCl3", "HfEtCl3", "VEtCl3"], "about": "Single points, in Gaussian bases, on PBE0-D3(BJ) structures, with shared vibrational and spin–orbit terms. CCSD(T) is in a triple-zeta basis, with MP2's correction to quadruple zeta. A member may never have been made. The check that follows covers only the members that are marked as within it. On 30 measured transition metals' bond enthalpies (nearly all to F, Cl or methyl, and none of them to Zr or Hf), ωB97M-V is off by a mean of 18 kJ/mol (4.8%), and passes the marks that were set beforehand."}, {"for": ["SiEtCl3", "GeEtCl3", "SnEtCl3"], "about": "Single points, in Gaussian bases, on PBE0-D3(BJ) structures, with shared vibrational and spin–orbit terms. CCSD(T) is in a triple-zeta basis, with MP2's correction to quadruple zeta. A member may never have been made. The check that follows covers only the members that are marked as within it. On 36 measured main-group bond enthalpies (nearly all to H, halogens or alkyls, and none of them to Ga or In), ωB97M-V is off by a mean of 10 kJ/mol (3.1%), and passes the marks that were set beforehand."}], "members": [{"member": "TiEtCl3", "note": "It's within the check. ωB97M-V's reaction energy is 25 kJ/mol below CCSD(T)'s 229 (both electronic), so the main value is unsure.", "ωB97M-V": 194.1, "PBE0-D3(BJ)": 198.8, "r²SCAN-D4": 211.5, "ωB97M(2)": 213.7, "CCSD(T)": 219.4}, {"member": "ZrEtCl3", "ωB97M-V": 272.7, "PBE0-D3(BJ)": 267.7, "r²SCAN-D4": 257.8, "ωB97M(2)": 275.1, "CCSD(T)": 275.6}, {"member": "HfEtCl3", "ωB97M-V": 303.2, "PBE0-D3(BJ)": 293.8, "r²SCAN-D4": 282.6, "ωB97M(2)": 307.0, "CCSD(T)": 302.4}, {"member": "VEtCl3", "note": "It's within the check. ωB97M-V's reaction energy is 27 kJ/mol below CCSD(T)'s 192 (both electronic), so the main value is unsure. The DFT code warned of VCl3 in CCSD(T) (reference not lowest), so that method's value is less sure.", "ωB97M-V": 154.9, "PBE0-D3(BJ)": 159.4, "r²SCAN-D4": 178.2, "ωB97M(2)": 185.1, "CCSD(T)": 181.6}, {"member": "SiEtCl3", "note": "It's within the check.", "ωB97M-V": 385.1, "PBE0-D3(BJ)": 362.2, "r²SCAN-D4": 343.0, "ωB97M(2)": 387.7, "CCSD(T)": 380.5}, {"member": "GeEtCl3", "note": "It's within the check.", "ωB97M-V": 316.4, "PBE0-D3(BJ)": 306.0, "r²SCAN-D4": 287.0, "ωB97M(2)": 329.3, "CCSD(T)": 328.8}, {"member": "SnEtCl3", "note": "It's within the check.", "ωB97M-V": 271.4, "PBE0-D3(BJ)": 259.6, "r²SCAN-D4": 240.5, "ωB97M(2)": 280.7, "CCSD(T)": 278.6}], "agreement": {"margin": 4.0, "all methods": {"on_each_member's_sign": {"agree": 7, "disagree": 0}, "on_each_pair's_order": {"agree": 20, "disagree": 1}}, "PBE0-D3(BJ) against ωB97M-V": {"on_each_member's_sign": {"agree": 7, "disagree": 0}, "on_each_pair's_order": {"agree": 20, "disagree": 0, "too_close_to_tell": 1}, "mean_difference": -7.19, "mean_absolute_difference_as_percent_of_the_mean_size": 3.6, "mean_absolute_difference_in_changes_between_members_as_percent_of_their_mean_size": 12.5}, "r²SCAN-D4 against ωB97M-V": {"on_each_member's_sign": {"agree": 7, "disagree": 0}, "on_each_pair's_order": {"agree": 20, "disagree": 0, "too_close_to_tell": 1}, "mean_difference": -13.9, "mean_absolute_difference_as_percent_of_the_mean_size": 9.4, "mean_absolute_difference_in_changes_between_members_as_percent_of_their_mean_size": 31.8}, "ωB97M(2) against ωB97M-V": {"on_each_member's_sign": {"agree": 7, "disagree": 0}, "on_each_pair's_order": {"agree": 20, "disagree": 0, "too_close_to_tell": 1}, "mean_difference": 11.5, "mean_absolute_difference_as_percent_of_the_mean_size": 4.3, "mean_absolute_difference_in_changes_between_members_as_percent_of_their_mean_size": 13.1}, "CCSD(T) against ωB97M-V": {"on_each_member's_sign": {"agree": 7, "disagree": 0}, "on_each_pair's_order": {"agree": 20, "disagree": 0, "too_close_to_tell": 1}, "mean_difference": 9.87, "mean_absolute_difference_as_percent_of_the_mean_size": 4.2, "mean_absolute_difference_in_changes_between_members_as_percent_of_their_mean_size": 16.1}}}, {"quantity": "the length of the bond that breaks, in Å", "methods_and_checks": ["Relaxed in PBE0-D3(BJ), in the DFT code. On 33 measured gas-phase bond lengths, PBE0-D3(BJ) is off by a mean of 0.009 Å (0.5%), and passes the marks that were set beforehand."], "members": [{"member": "TiEtCl3", "PBE0-D3(BJ)": 2.022}, {"member": "ZrEtCl3", "PBE0-D3(BJ)": 2.172}, {"member": "HfEtCl3", "PBE0-D3(BJ)": 2.162}, {"member": "VEtCl3", "PBE0-D3(BJ)": 1.976}, {"member": "SiEtCl3", "PBE0-D3(BJ)": 1.848}, {"member": "GeEtCl3", "PBE0-D3(BJ)": 1.931}, {"member": "SnEtCl3", "PBE0-D3(BJ)": 2.131}]}]}